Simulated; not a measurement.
{"formula": "Cu(NH3)2Br", "space_group": "C2/c", "property": "infrared spectrum", "method": {"name": "r²SCAN+rVV10, from the harmonic vibrations at Γ and the Born charges, with the response to a field in r²SCAN", "program": "dft", "known_error": "In our tests of r²SCAN on 200 measured infrared and Raman lines of 41 crystals, half of the frequencies were within 1.6% and nine in ten within 7%, soft ones worst, but no intensity was compared with a measurement."}, "notes": ["By symmetry, the optical modes are 13Ag + 14Bg, seen in Raman spectra alone; and 15Au + 15Bu, seen in infrared spectra alone.", "Only a few kinds of bond are examined in naming a mode's motion, so it may also stretch others.", "The lines are at their harmonic, transverse frequencies. Stability away from Γ wasn't calculated. Intensities are areas, averaged over directions and for a mole of the formula as it's written. A relative one has the largest as 100, and is null where symmetry forbids the line. Brackets give the direction of the field that is absorbed. Only the main shares of the kinetic energy are given.", "Harmonic stretches of bonds to H lie several per cent above the real ones.", "The remaining notes are on the crystal's structure and ground state.", "r²SCAN+rVV10 puts Cu's and Ag's filled d levels too high, so such a compound's gap is typically 0.6 to 1.1 eV too narrow, and can close."], "structure": {"cell": {"a": 6.652, "b": 12.671, "c": 5.655, "beta": 114.31}, "sites": [["Cu", "4a", 0, 0, 0], ["N", "8f", 0.1731, 0.1236, 0.0924], ["H", "8f", 0.0856, 0.1915, 0.0773], ["H", "8f", 0.216, 0.3806, 0.7172], ["H", "8f", 0.2383, 0.3689, 1.0181], ["Br", "4e", 0, 0.3701, 0.25]], "relaxed_in": "r²SCAN+rVV10", "starting_structure": "a measured one from the Crystallography Open Database"}, "values": {"infrared_active_lines": 30, "strongest_line_cm-1": 3344, "its_intensity_km_per_mol": 1859, "total_intensity_km_per_mol": 4625, "highest_polar_longitudinal_frequency_cm-1": 3434, "lines": [{"frequency_cm-1": 51, "symmetry": "Bg", "relative_intensity": null, "raman_active": true, "kinetic_energy": "Br 71%, N 22%"}, {"frequency_cm-1": 62, "symmetry": "Ag", "relative_intensity": null, "raman_active": true, "kinetic_energy": "Br 96%"}, {"frequency_cm-1": 65, "symmetry": "Au (∥ b)", "relative_intensity": 1, "raman_active": false, "kinetic_energy": "Br 48%, Cu 45%"}, {"frequency_cm-1": 67, "symmetry": "Bu (⊥ b)", "relative_intensity": 1, "raman_active": false, "kinetic_energy": "Cu 47%, Br 46%"}, {"frequency_cm-1": 73, "symmetry": "Bu (⊥ b)", "relative_intensity": 0, "raman_active": false, "kinetic_energy": "Cu 72%, N 21%"}, {"frequency_cm-1": 74, "symmetry": "Bg", "relative_intensity": null, "raman_active": true, "kinetic_energy": "Br 93%"}, {"frequency_cm-1": 79, "symmetry": "Au (∥ b)", "relative_intensity": 0, "raman_active": false, "kinetic_energy": "Cu 76%, N 17%"}, {"frequency_cm-1": 87, "symmetry": "Au (∥ b)", "relative_intensity": 0, "raman_active": false, "kinetic_energy": "Cu 96%"}, {"frequency_cm-1": 101, "symmetry": "Bu (⊥ b)", "relative_intensity": 1, "raman_active": false, "kinetic_energy": "Cu 54%, Br 45%"}, {"frequency_cm-1": 114, "symmetry": "Bg", "relative_intensity": null, "raman_active": true, "kinetic_energy": "N 61%, H 21%, Br 19%", "motion": "shifts NH₃ groups"}, {"frequency_cm-1": 133, "symmetry": "Ag", "relative_intensity": null, "raman_active": true, "kinetic_energy": "N 73%, H 23%", "motion": "shifts NH₃ groups"}, {"frequency_cm-1": 174, "symmetry": "Bu (⊥ b)", "relative_intensity": 1, "raman_active": false, "kinetic_energy": "N 55%, H 28%", "motion": "shifts NH₃ groups"}, {"frequency_cm-1": 177, "symmetry": "Au (∥ b)", "relative_intensity": 0, "raman_active": false, "kinetic_energy": "N 59%, H 30%", "motion": "shifts NH₃ groups"}, {"frequency_cm-1": 183, "symmetry": "Bg", "relative_intensity": null, "raman_active": true, "kinetic_energy": "N 63%, H 19%, Br 17%", "motion": "shifts NH₃ groups"}, {"frequency_cm-1": 186, "symmetry": "Ag", "relative_intensity": null, "raman_active": true, "kinetic_energy": "N 77%, H 22%", "motion": "shifts NH₃ groups"}, {"frequency_cm-1": 223, "symmetry": "Bu (⊥ b)", "relative_intensity": 2, "raman_active": false, "kinetic_energy": "N 59%, H 22%", "motion": "shifts NH₃ groups"}, {"frequency_cm-1": 224, "symmetry": "Au (∥ b)", "relative_intensity": 0, "raman_active": false, "kinetic_energy": "N 69%, H 29%", "motion": "shifts NH₃ groups"}, {"frequency_cm-1": 260, "symmetry": "Ag", "relative_intensity": null, "raman_active": true, "kinetic_energy": "H 99%", "motion": "turns NH₃ groups"}, {"frequency_cm-1": 267, "symmetry": "Bu (⊥ b)", "relative_intensity": 0, "raman_active": false, "kinetic_energy": "H 96%", "motion": "turns NH₃ groups"}, {"frequency_cm-1": 269, "symmetry": "Bg", "relative_intensity": null, "raman_active": true, "kinetic_energy": "H 99%", "motion": "turns NH₃ groups"}, {"frequency_cm-1": 274, "symmetry": "Au (∥ b)", "relative_intensity": 0, "raman_active": false, "kinetic_energy": "H 91%", "motion": "turns NH₃ groups"}, {"frequency_cm-1": 475, "symmetry": "Bg", "relative_intensity": null, "raman_active": true, "kinetic_energy": "N 83%, H 17%", "motion": "shifts NH₃ groups"}, {"frequency_cm-1": 486, "symmetry": "Ag", "relative_intensity": null, "raman_active": true, "kinetic_energy": "N 84%, H 16%", "motion": "shifts NH₃ groups"}, {"frequency_cm-1": 560, "symmetry": "Bu (⊥ b)", "relative_intensity": 0, "raman_active": false, "kinetic_energy": "N 54%, Cu 33%", "motion": "shifts NH₃ groups"}, {"frequency_cm-1": 566, "symmetry": "Au (∥ b)", "relative_intensity": 0, "raman_active": false, "kinetic_energy": "N 55%, Cu 33%", "motion": "shifts NH₃ groups"}, {"frequency_cm-1": 673, "symmetry": "Bg", "relative_intensity": null, "raman_active": true, "kinetic_energy": "H 88%", "motion": "turns NH₃ groups"}, {"frequency_cm-1": 695, "symmetry": "Ag", "relative_intensity": null, "raman_active": true, "kinetic_energy": "H 89%", "motion": "turns NH₃ groups"}, {"frequency_cm-1": 709, "symmetry": "Bu (⊥ b)", "relative_intensity": 10, "raman_active": false, "kinetic_energy": "H 85%", "motion": "turns NH₃ groups"}, {"frequency_cm-1": 718, "symmetry": "Bg", "relative_intensity": null, "raman_active": true, "kinetic_energy": "H 91%", "motion": "turns NH₃ groups"}, {"frequency_cm-1": 736, "symmetry": "Au (∥ b)", "relative_intensity": 0, "raman_active": false, "kinetic_energy": "H 84%", "motion": "turns NH₃ groups"}, {"frequency_cm-1": 737, "symmetry": "Ag", "relative_intensity": null, "raman_active": true, "kinetic_energy": "H 91%", "motion": "turns NH₃ groups"}, {"frequency_cm-1": 760, "symmetry": "Bu (⊥ b)", "relative_intensity": 10, "raman_active": false, "kinetic_energy": "H 87%", "motion": "turns NH₃ groups"}, {"frequency_cm-1": 792, "symmetry": "Au (∥ b)", "relative_intensity": 0, "raman_active": false, "kinetic_energy": "H 88%", "motion": "turns NH₃ groups"}, {"frequency_cm-1": 1261, "symmetry": "Bu (⊥ b)", "relative_intensity": 4, "raman_active": false, "kinetic_energy": "H 84%, N 16%", "motion": "bends NH₃ groups"}, {"frequency_cm-1": 1282, "symmetry": "Au (∥ b)", "relative_intensity": 12, "raman_active": false, "kinetic_energy": "H 85%, N 15%", "motion": "bends NH₃ groups"}, {"frequency_cm-1": 1285, "symmetry": "Bg", "relative_intensity": null, "raman_active": true, "kinetic_energy": "H 85%", "motion": "bends NH₃ groups"}, {"frequency_cm-1": 1294, "symmetry": "Ag", "relative_intensity": null, "raman_active": true, "kinetic_energy": "H 86%", "motion": "bends NH₃ groups"}, {"frequency_cm-1": 1607, "symmetry": "Bu (⊥ b)", "relative_intensity": 0, "raman_active": false, "kinetic_energy": "H 95%", "motion": "bends NH₃ groups"}, {"frequency_cm-1": 1625, "symmetry": "Bg", "relative_intensity": null, "raman_active": true, "kinetic_energy": "H 96%", "motion": "bends NH₃ groups"}, {"frequency_cm-1": 1628, "symmetry": "Bu (⊥ b)", "relative_intensity": 3, "raman_active": false, "kinetic_energy": "H 95%", "motion": "bends NH₃ groups"}, {"frequency_cm-1": 1635, "symmetry": "Bg", "relative_intensity": null, "raman_active": true, "kinetic_energy": "H 95%", "motion": "bends NH₃ groups"}, {"frequency_cm-1": 1639, "symmetry": "Au (∥ b)", "relative_intensity": 2, "raman_active": false, "kinetic_energy": "H 95%", "motion": "bends NH₃ groups"}, {"frequency_cm-1": 1642, "symmetry": "Au (∥ b)", "relative_intensity": 0, "raman_active": false, "kinetic_energy": "H 96%", "motion": "bends NH₃ groups"}, {"frequency_cm-1": 1644, "symmetry": "Ag", "relative_intensity": null, "raman_active": true, "kinetic_energy": "H 96%", "motion": "bends NH₃ groups"}, {"frequency_cm-1": 1647, "symmetry": "Ag", "relative_intensity": null, "raman_active": true, "kinetic_energy": "H 95%", "motion": "bends NH₃ groups"}, {"frequency_cm-1": 3276, "symmetry": "Bu (⊥ b)", "relative_intensity": 37, "raman_active": false, "kinetic_energy": "H 97%", "motion": "stretches N–H symmetrically"}, {"frequency_cm-1": 3281, "symmetry": "Bg", "relative_intensity": null, "raman_active": true, "kinetic_energy": "H 97%", "motion": "stretches N–H symmetrically"}, {"frequency_cm-1": 3292, "symmetry": "Au (∥ b)", "relative_intensity": 7, "raman_active": false, "kinetic_energy": "H 98%", "motion": "stretches N–H symmetrically"}, {"frequency_cm-1": 3304, "symmetry": "Ag", "relative_intensity": null, "raman_active": true, "kinetic_energy": "H 97%", "motion": "stretches N–H symmetrically"}, {"frequency_cm-1": 3344, "symmetry": "Bu (⊥ b)", "relative_intensity": 100, "raman_active": false, "kinetic_energy": "H 92%", "motion": "stretches N–H antisymmetrically"}, {"frequency_cm-1": 3345, "symmetry": "Bg", "relative_intensity": null, "raman_active": true, "kinetic_energy": "H 92%", "motion": "stretches N–H antisymmetrically"}, {"frequency_cm-1": 3349, "symmetry": "Au (∥ b)", "relative_intensity": 0, "raman_active": false, "kinetic_energy": "H 92%", "motion": "stretches N–H antisymmetrically"}, {"frequency_cm-1": 3350, "symmetry": "Ag", "relative_intensity": null, "raman_active": true, "kinetic_energy": "H 92%", "motion": "stretches N–H antisymmetrically"}, {"frequency_cm-1": 3406, "symmetry": "Bg", "relative_intensity": null, "raman_active": true, "kinetic_energy": "H 92%", "motion": "stretches N–H antisymmetrically"}, {"frequency_cm-1": 3406, "symmetry": "Bu (⊥ b)", "relative_intensity": 31, "raman_active": false, "kinetic_energy": "H 92%", "motion": "stretches N–H antisymmetrically"}, {"frequency_cm-1": 3407, "symmetry": "Ag", "relative_intensity": null, "raman_active": true, "kinetic_energy": "H 92%", "motion": "stretches N–H antisymmetrically"}, {"frequency_cm-1": 3424, "symmetry": "Au (∥ b)", "relative_intensity": 23, "raman_active": false, "kinetic_energy": "H 92%", "motion": "stretches N–H antisymmetrically"}]}, "ground_state": {"method": "r²SCAN+rVV10", "program": "dft", "energy_above_hull_meV_per_atom": 21, "magnetic_order": "none"}, "notes_on_the_results": {"notes": ["The Born charges, as means over directions and each element's atoms, are 0.83 for Cu, −0.93 for N, 0.39 for H and −1.33 for Br. A line's dipole needn't follow from the mean Born charges, since their principal values run from −1.28 to −0.71 for N and from 0.14 to 0.85 for H."]}, "run_times": {"this_property": ["r²SCAN+rVV10 finite-difference Γ-point phonons with their ground state (20 atoms, 80 k-points): 2.6 min on 16 vCPUs (Intel Xeon).", "r²SCAN DFPT permittivity and Born charges with their ground state (20 atoms, 80 k-points, further k-points of its own for the field's response): 22 s on 16 vCPUs (AMD EPYC).", "Together these used 47 vCPU-minutes."]}}